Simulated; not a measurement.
{"formula": "Li6OsN4", "space_group": "P4_2/nmc", "property": "electric field gradients and quadrupole couplings", "method": {"name": "r²SCAN", "program": "dft", "known_error": "These runs use the DFT code's usual PAW data, as the ground state did."}, "notes": ["The gradients are for atoms at rest. Vzz is the tensor's principal value of largest size. A coupling is the size of eQVzz/h, for the isotope's tabulated quadrupole moment Q (Stone, IAEA, INDC(NDS)-0833, 2021). A site's number counts its element's sites in the structure's order.", "Spin–orbit coupling is left out, which can move the gradients at and beside Os. In our tests it moved some heavy elements' by next to nothing, and Bi's in Bi₂Se₃ by over half.", "We haven't compared a gradient at Os with measurement, so the known error doesn't cover it.", "The gradients are those of the magnetic state, whose order, uneven filling of the orbitals or slight distortion can give a site a gradient or an asymmetry that the structure's symmetry forbids. Where it makes a site's atoms differ, the largest is given. An NQR line leaves out the hyperfine field of that order, which would split it.", "The gradient at Os depends on how its open d shell is filled, which spin–orbit coupling, left out here, can change. In our tests on four salts of Fe with nearly degenerate d orbitals, the splittings were mostly 1.6 to 3 times too large.", "The remaining notes are on the crystal's structure and ground state.", "With spin–orbit coupling a gap in r²SCAN is usually too narrow, so it needn't be nearer the real one than the gap without.", "The magnetic orders were compared without spin–orbit coupling, which is strong on Os, and can change which is lowest.", "r²SCAN can choose the wrong magnetic order, or give one to a crystal that really has none."], "caution": "The crystal's structure or ground state is in some doubt; see the notes after the results.", "values": {"sites": {"Li1": {"Vzz_1e21_V_per_m2": -0.068, "asymmetry": 0.23, "isotope": "7Li", "quadrupole_coupling_size_MHz": 0.066, "highest_NQR_line_MHz": 0.033}, "Li2": {"Vzz_1e21_V_per_m2": -0.118, "asymmetry": 0.57, "isotope": "7Li", "quadrupole_coupling_size_MHz": 0.114, "highest_NQR_line_MHz": 0.06}, "Os": {"Vzz_1e21_V_per_m2": 28.6, "asymmetry": 0.0, "Vzz_axis": "along c", "isotope": "189Os", "quadrupole_coupling_size_MHz": 594, "highest_NQR_line_MHz": 297}, "N": {"Vzz_1e21_V_per_m2": 3.09, "asymmetry": 0.27, "isotope": "14N", "quadrupole_coupling_size_MHz": 1.53, "highest_NQR_line_MHz": 1.25}}}, "structure": {"origin_choice": 2, "cell": {"a": 6.647, "c": 4.854}, "sites": [["Li", "4d", 0.25, 0.25, 0.155], ["Li", "8f", 0.5358, 0.4642, 0.25], ["Os", "2a", 0.75, 0.25, 0.75], ["N", "8g", 0.25, -0.0038, 0.4414]], "relaxed_in": "r²SCAN", "starting_structure": "a calculated one from the Materials Project"}, "ground_state": {"method": "r²SCAN", "program": "dft", "energy_above_hull_meV_per_atom": 0, "magnetic_order": "antiferromagnetic"}, "notes_on_the_results": {"notes": ["By Löwdin's projections in the DFT code, Os's d orbitals hold 6.14 electrons, and dxy + dx²−y² − (dxz + dyz)/2 − dz² is 0.00, with z along the axis of Vzz. These counts move charge from anions to cations, so they compare only between sites with like neighbours, and to about 0.03 electron. A positive imbalance makes Vzz more positive, but uneven p orbitals, which aren't counted, often outweigh it.", "The remaining notes are on the crystal's structure and ground state.", "Without a U, the gap in r²SCAN of a compound with moments on an open d shell can be several times too narrow."]}, "run_times": {"this_property": ["r²SCAN single point with electric field gradients (44 atoms, 6×6×6 k-mesh, spin-polarised): 74 s on 4 vCPUs (Intel Xeon).", "r²SCAN single point (44 atoms, 6×6×6 k-mesh, spin-polarised): 64 s on 16 vCPUs (Intel Xeon).", "Together these used 22 vCPU-minutes."]}}